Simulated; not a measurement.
{"formula": "In2O3", "space_group": "Ia-3", "property": "point defect", "of": {"defect": "Br on O's site"}, "method": {"name": "DD-RSH-CAM supercell at one k-point, with the atoms relaxed from where r²SCAN left them after a search in PBEsol, and corrected for its size, with r²SCAN's changes of energy in a larger supercell of 160 atoms", "program": "VASP 6.6.1, with our DFT code for the band gap and the permittivities, and pydefect 0.10.1 for the correction", "known_error": "This sort of defect wasn't checked systematically, but donors' levels deeper than 0.1 eV were 0.4 eV from measured ones on average, and anion vacancies' 0.2 eV; those tests had no larger supercell and no relaxation in the hybrid. This method failed a later check on impurities of many sorts, though it would have passed without the cases in Ge. It missed 6 of 24 measured levels, and we allowed at most a fifth. With each missed one put at a band edge, it was off by 19% of the gap on average, and a guess of mid-gap by 28%. That leaves out 82 more, which it hadn't settled or hadn't been run for. Of the 17 in hosts other than Ge it missed 3, and was off by 14%, against that guess's 25%."}, "notes": ["Only the nearest neighbours are listed, so longer bonds may be left out.", "The remaining notes are on the crystal's structure and ground state.", "The gap of an oxide of Zn, Cd, In or tetravalent Sn in r²SCAN is often half the real one."], "caution": "Some of these results are doubtful; see the notes after them.", "values": {"host_band_gap_eV": 3.7, "stable_charges": [1, 0], "further_charges_may_be_stable": true, "transition_levels": [{"charges": "+1/0", "above_valence_band_eV": 3.67, "below_conduction_band_eV": 0.03, "kind": "shallow donor"}]}, "structure": {"cell": {"a": 10.158}, "sites": [["In", "8a", 0, 0, 0], ["In", "24d", 0.2839, 0, 0.25], ["O", "48e", 0.0954, 0.1402, 0.6321]], "relaxed_in": "r²SCAN", "starting_structure": "a measured one from the Crystallography Open Database"}, "ground_state": {"method": "r²SCAN", "program": "our DFT code", "energy_above_hull_meV_per_atom": 0, "magnetic_order": "none"}, "notes_on_the_results": {"notes": ["Charges from +1 to −1 were calculated, in a supercell of 80 atoms whose images lie 10.2 Å apart. There, at one mean-value k-point, away from Γ, VASP relaxed 14 defect structures with PBEsol, and then, with r²SCAN, the best at each charge that the defect held. A relaxation stops, often at its first step in the second functional, once it is predicted to gain under 4 meV more in the first or 8 meV in the second, and that gain is counted. One that runs out of steps may have up to 50 meV left. The size correction (after Kumagai and Oba) uses a static permittivity of 10.5.", "VASP then relaxed the perfect cell and two of the defect's structures in DD-RSH-CAM, on the same lattice. The perfect cell's atoms moved by up to 0.02 Å, which gained 0.05 eV, and the defect's structures were given the same moves beforehand. The valence-band top is the perfect cell's highest level, moved by r²SCAN's step from its k-point to the true top. The gap of 3.70 eV is DD-RSH-CAM's by our DFT code on r²SCAN's structure, plus the 0.01 eV by which relaxing widened it at the cell's k-point. DD-RSH-CAM's share of exact exchange falls from 100% at short range to 23% at long range, which is the inverse of the crystal's electronic permittivity, and is half way between at 0.3 Å.", "With r²SCAN, VASP also relaxed the states that are stable or nearly so in a larger supercell, of 160 atoms whose images lie 14.4 Å apart, and corrected them likewise. That changed their energies by −0.03 eV at +1. DD-RSH-CAM wasn't run in that cell, and its energies at those charges are given the same changes.", "As the Fermi level rises through the gap, the defect's charge goes from +1 to 0. (+1/0) is shallow: no deeper state of its electron was found, and a hydrogen-like model with a calculated band mass of 0.21 free-electron masses binds it by roughly 0.026 eV. No negative state was found to be stable in the gap.", "Counting from the valence-band top, the study from r²SCAN's energies, in HSE06's gap of 2.6 eV, has (+1/0) shallow, about 0.026 eV from the conduction-band bottom by a hydrogen-like model.", "At a charge of +1, it has 4 In at 2.46 to 2.70 Å and 3 O at 2.73 to 2.97 Å, where O had 4 In at 2.14 to 2.21 Å and 2 O at 2.79 to 2.83 Å, and lies 0.4 Å off the site.", "In DD-RSH-CAM some of the charge is in a band at a charge of 0, so that state is left out.", "The defect's own relaxation in DD-RSH-CAM gained 0.03 eV at +1.", "At a charge of −1 the extra electrons spread widely from each of the search's usual starting structures that settled in PBEsol, whose conduction band lies too low. So four distorted starting structures were relaxed again at a k-point where that band lies 1.64 eV higher. None gave a settled structure with those electrons localised in the gap. A DX centre isn't ruled out.", "These further numbers aren't settled. A state at a charge of 0 isn't counted, since some of the charge is in a band. If it is counted, then by DD-RSH-CAM's own states, at +1 and 0, (+1/0) lies 0.43 eV inside the conduction band. The energy of so spread an electron depends on the cell. At its one k-point, the perfect crystal's lowest empty level lies 0.98 eV above the conduction-band bottom, and the electron gains up to 0.41 eV by exchange with itself.", "A shallow level's depth isn't the hybrid's own, since the model takes its mass and permittivity from the study in r²SCAN. In our tests on nine oxides of Zn, Cd or main-group metals, DD-RSH-CAM's gap was always wider than the measured one, by 0.7 eV on average. So this gap may be too wide, and levels may lie nearer one edge or both than is given.", "The functionals r²SCAN, HSE06 and DD-RSH-CAM agree that this defect can turn positive (a donor level), and that it is stable at a charge of +1 and 0. A level counts here however deep it is, and needn't dope the crystal. Further charges may be stable in each. The one level that can be compared is (+1/0): r²SCAN, HSE06 and DD-RSH-CAM make it shallow by the same hydrogen-like model, and differ by under 1% of the gap. These results aren't independent: each hybrid starts from r²SCAN's structures and spins and tries no other charge, and r²SCAN takes HSE06's band edges."]}, "run_times": {"this_property": ["Our DFT code, r²SCAN DFPT permittivity and Born charges with their ground state (40 atoms, 3×3×3 k-mesh, further k-points of its own for the field's response): 66 s on 16 vCPUs (AMD EPYC).", "Our DFT code, RPA@r²SCAN dielectric matrix at one q-point with its ground state (40 atoms, 1 k-point, 2,186 empty bands, 100 eV screening cutoff): 75 s on 16 vCPUs (AMD EPYC).", "Our DFT code, DD-RSH-CAM single point (40 atoms, 3×3×3 k-mesh): 2.2 min on 16 vCPUs (AMD EPYC).", "Our DFT code, DD-RSH-CAM's screened stand-in single point with band energies (40 atoms, 3×3×3 k-mesh, bands at 4 k-points): 3.5 min on 32 vCPUs (AMD EPYC).", "Our DFT code, r²SCAN single point (40 atoms, 3×3×3 k-mesh): 7 s on 4 vCPUs (AMD EPYC).", "Our DFT code, HSE06 single point with band energies (40 atoms, 3×3×3 k-mesh, bands at 4 k-points): 1.7 min on 32 vCPUs (AMD EPYC).", "Our DFT code, r²SCAN single point with band energies (40 atoms, 32 k-points, bands at 4 k-points): 18 s on 4 vCPUs (AMD EPYC).", "Our DFT code, r²SCAN DFPT Γ-point phonons, permittivity and Born charges with their ground state (40 atoms, 3×3×3 k-mesh, further k-points of its own for the field's response): 2.6 min on 16 vCPUs (AMD EPYC).", "pydefect, finite-size charge corrections, 15 runs: 2 s each on 4 vCPUs, summing to 30 s.", "Its runs, timed or not, include those on the perfect crystal, and the semilocal search for the defect's structures."]}}